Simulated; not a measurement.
{"property": "capture of carriers at a defect's level", "host": "wurtzite GaN", "formula": "GaN", "space_group": "P6_3mc", "defect": "Li on a site of Ga next to Sc on a site of Ga", "symbol": "Li_Ga–Sc_Ga", "level": "(0/-1)", "series": ["Capture at the levels of Li_Ga–Sc_Ga in wurtzite GaN", "Capture at the (0/-1) level of Li_Ga in wurtzite GaN, alone and with a neighbouring defect", "Capture at the (0/-1) level of Sc_Ga in wurtzite GaN, alone and with a neighbouring defect"], "method": "Every value is calculated by DFT, and not measured, in our plane-wave PAW DFT code. Each is under its method's name: the screened hybrid HSE06; DD-r²SCAN, which is r²SCAN with a share of 1/ε∞ = 0.184 of unscreened exact exchange; the middle-range hybrid HISS; or plain r²SCAN, whose gap is too narrow. The cell has 156 sites, on r²SCAN's lattice, with one mean-value k-point and smooth cutoffs centred on 480 eV (HSE06 and HISS) and 510 eV (DD-r²SCAN and r²SCAN). Each charge's start came from a search of many sites, shapes and spins in r²SCAN and HSE06, on an earlier build. HSE06 relaxed those starts. To find two states that a downhill path joins, one charge's structure is then given the other charge and relaxed. Each method relaxed both states at those spins, and followed each along the line through the minima, with closed shells kept unpolarised. Lower electronic states were searched for at both minima's structures, and not at the other points. The points take a looser SCF tolerance than the default, which moved a test's energy by under 0.2 meV. Where the carrier leaves its orbital on the defect, the difference of the two curves is extended as a straight line. Levels have Kumagai and Oba's correction (Phys. Rev. B 89, 195205), and count from that method's own band edges. The ions beyond the cell are added, as a second vibration that a point charge displaces, to the relaxation energies, Huang–Rhys factors, light, barriers and cross-sections. Cross-sections follow Alkauskas, Yan and Van de Walle (Phys. Rev. B 90, 075202), on each method's anharmonic curves. All take HSE06's electron–phonon coupling with the bands within 26 meV of the edge, uncorrected for the cell's charge, and a point charge's Sommerfeld factor at HSE06's harmonic mean mass. That analysis is by our own code. There is no spin–orbit coupling, dispersion term, vibrational entropy or narrowing of the gap by vibrations.", "lab_check": {"result": "This kind missed most of the marks that were set before it was compared with measurements. Only its levels passed. The figures are HSE06's, mostly for Si, Ge and GaN, and no gate oxide or silicon nitride was checked.", "levels": "Passed in HSE06 and DD-r²SCAN, and missed in the other two. 55 of 57 were found, and missed by 0.13 eV on average (10% of the gap), and by up to 0.67. DD-r²SCAN's missed by 0.13, HISS's by 0.18 and r²SCAN's by 0.28. Differences within a host missed by 0.14 eV, which is 90% of their mean size, though those over 0.2 eV had the right sign in 93% of pairs. The only three in oxides (Ga₂O₃ and ZnO) were all about 0.4 eV too shallow (34 to 71% of their depth). HSE06's gaps of GaN and AlN are 8% too narrow, and the other hybrids' 5 to 16% too wide. Oxides' gaps may be further off.", "relaxation_energies": "Missed. 20 were too large by 0.17 eV on average (53% of the measured mean), as an offset and not a factor, and the other hybrids' were larger still. In GaN about 0.07 eV of that comes from how the measured ones are defined. Changes within a host were good to 28%, and those over 0.1 eV had the right sign in 96% of pairs. Ten phonon energies were 37% too low, largely as they leave out the ions beyond the cell.", "light": "Missed. All 16 energies were too low, by 0.45 eV on average (17%; DD-r²SCAN's missed by 12% and HISS's by 11%) and by up to 1.3 in ZnO, though changes over 0.2 eV within a host all had the right sign. Ten widths in GaN were within 11% on average, but their order was unreliable.", "cross_sections": "Missed badly. 30 of 44 got a value. The 16 that release under three times their relaxation energy were off by a median factor of 10, and by up to 10⁵. The other 14 were off by a median factor of about 6,000, and by up to 10¹⁰ or more, nearly all too low, as were all 7 at attractive centres.", "barriers": "Missed. The cross-sections' own had a value for only 11, which missed by 0.02 eV on average, or as much as their size. Of the 16 classical barriers on the curves, 8 were under 0.1 eV, and the rest were 0.12 to 2.3 eV. So a high barrier or a small cross-section here doesn't show that the real capture is slow."}, "known_error": "A random sample, of 69 levels of 25 defects, was repeated in HSE06 in a cell about twice as large, at one k-point. In gaps over 2 eV the levels moved by 0.3% of the gap on average, the relaxation energies by 1.5% of their mean and the barriers by 5% of theirs. In narrower gaps those were 1.3%, 7% and 27%, the last mostly in a few cases. Cross-sections typically moved under twofold, but at worst by over 10⁵ (in Ge). By the later, fuller set of those repeats, about one in nine distances between the minima, and one in seven Huang–Rhys factors, moved by 10% or more. Searching 26 crossings in all coordinates changed their barriers by about 20% of their mean, and lowered 5 by over 0.1 eV. In a small cell, VASP's HSE06 repeated 172 sums of the two relaxation energies to 0.3% of their mean in the wider gaps, and to 0.5% in the narrower. In one more it ended in another electronic state, and was 55% higher. A barrier that rests on an extended curve is rough. Searching 61 defects again, with three times the random moves, found a lower state at 7 of their 183 stable charges (4%).", "definitions": "Q is the mass-weighted distance along the straight line from the higher charge's minimum (x = 0) to the lower's (x = 1). A charge's relaxation energy is its energy at the other's structure above its own minimum. Its phonon energy is from the cell's curvature along Q about that minimum, and its Huang–Rhys factor counts the phonons in its relaxation. A barrier on the curves is the least classical energy at which the two states meet, with the carrier at its band's edge. Tunnelling or a crossing off the line can make a real activation energy far lower, and a repulsive centre's field adds to it. Marcus's is (released − λ)²/4λ, for the mean relaxation energy λ, where the two are within twofold. A capture is inverted if it releases more than the final charge's relaxation energy. Light's energies are vertical ones, between the level and that band's edge. They're given where they lie in the gap and both charges keep the carrier on the defect, and don't show that it glows. A width is at half height, for a Gaussian. It takes one vibration along the line for all those in the cell, and so is narrower than they would give wherever soft and stiff ones both take part. A cross-section is for direct capture by many phonons alone, into one final structure, and is the coefficient over √(3kT/m), with the density-of-states mass. It leaves out capture through excited or hydrogen-like states, other vibrations, Auger capture and light, so a real one can be far larger. The carrier is taken to be in its band, though many oxides trap holes by themselves. A host's atom between the sites, with an empty site beside it, has sometimes just swung aside by about 1 Å, with its bonds whole. A small v is a vacancy.", "notes_with_values_in_HSE06_unless_they_name_another_method": ["Some of these results are doubtful; see the notes after them."], "band_gap_eV": {"HSE06": 3.21, "DD-r²SCAN": 3.69, "HISS": 4.06, "r²SCAN": 2.36}, "level_above_valence_band_eV": {"HSE06": 0.62, "DD-r²SCAN": 0.9, "HISS": 1.0, "r²SCAN": 0.26}, "distance_between_the_minima_u½Å": {"HSE06": 1.72, "DD-r²SCAN": 1.79, "HISS": 1.9, "r²SCAN": 1.04}, "longest_move_of_an_atom_Å": {"HSE06": 0.17, "DD-r²SCAN": 0.17, "HISS": 0.19, "r²SCAN": 0.11}, "part_of_each_relaxation_energy_from_ions_beyond_the_cell_eV": 0.14, "states": [{"charge": 0, "net_spin_μB": 2, "structure_in_HSE06": "One Sc lies on a 4-fold site of Ga, with 4 N at 2.02 to 2.10 Å. One Li lies on a 4-fold site of Ga, with 4 N at 1.93 to 2.22 Å. Those two atoms are 3.00 Å apart.", "relaxation_is_a_rough_one_from_an_extended_curve_in": "HSE06, DD-r²SCAN and r²SCAN", "relaxation_energy_eV": {"HSE06": 0.51, "DD-r²SCAN": 0.59, "HISS": 0.76, "r²SCAN": 0.24}, "phonon_energy_meV": {"HSE06": 34, "DD-r²SCAN": 36, "HISS": 38, "r²SCAN": 25}, "Huang_Rhys_factor": {"HSE06": 12.0, "DD-r²SCAN": 14.0, "HISS": 18.0, "r²SCAN": 5.5}}, {"charge": -1, "net_spin_μB": 1, "structure_in_HSE06": "One Sc lies on a 4-fold site of Ga, with 4 N at 1.99 to 2.11 Å. One Li lies on a 4-fold site of Ga, with 4 N at 1.95 to 2.36 Å. Those two atoms are 3.02 Å apart.", "relaxation_energy_eV": {"HSE06": 0.65, "DD-r²SCAN": 0.74, "HISS": 0.88, "r²SCAN": 0.3}, "phonon_energy_meV": {"HSE06": 42, "DD-r²SCAN": 43, "HISS": 44, "r²SCAN": 40}, "Huang_Rhys_factor": {"HSE06": 14.0, "DD-r²SCAN": 16.0, "HISS": 18.0, "r²SCAN": 5.5}}], "electron_capture": {"reaction": "Li_Ga–Sc_Ga(0) + e⁻ → Li_Ga–Sc_Ga(-1)", "centre": "neutral", "energy_released_eV": {"HSE06": 2.6, "DD-r²SCAN": 2.79, "HISS": 3.05, "r²SCAN": 2.1}, "barrier_rests_on_an_extended_curve_in": "HSE06, DD-r²SCAN, HISS and r²SCAN", "barrier_on_the_curves_eV": {"HSE06": "1.3 to over 2.5, by where the extension begins", "r²SCAN": "over 2.5"}, "Marcus's_barrier_eV": {"HSE06": 1.74, "DD-r²SCAN": 1.69, "HISS": 1.52, "r²SCAN": "over 2.5"}, "emitted_light_eV": {"HSE06": 1.94, "DD-r²SCAN": 2.05, "HISS": 2.18, "r²SCAN": 1.8}, "its_width_at_0_K_eV": {"DD-r²SCAN": 0.42, "HISS": 0.48, "r²SCAN": 0.31}, "absorbed_light_that_frees_the_carrier_eV": {"HISS": 3.82}, "doubts_on_the_cross_section": "The coupling along the line is very weak, as it is where symmetry forbids it, so other vibrations, or a band just past the edge, may carry the capture. The coupling was taken at a minimum beyond the stretch over which the curves follow one orbital, so it may be another orbital's.", "direct_multiphonon_cross_section_at_300_K_cm²": {"DD-r²SCAN": "under 1e-24", "HISS": "under 1e-24", "r²SCAN": "under 1e-24"}, "in_HSE06": {"coupling_eV_per_u½Å": 0.003, "coupling_taken_at": "Li_Ga–Sc_Ga(0)", "Sommerfeld_factor_at_300_K": 1.0}}, "hole_capture": {"reaction": "Li_Ga–Sc_Ga(-1) + h⁺ → Li_Ga–Sc_Ga(0)", "centre": "attractive", "energy_released_eV": {"HSE06": 0.62, "DD-r²SCAN": 0.9, "HISS": 1.0, "r²SCAN": 0.26}, "barrier_rests_on_an_extended_curve_in": "HSE06, DD-r²SCAN, HISS and r²SCAN", "barrier_on_the_curves_eV": {"HSE06": 0.01, "DD-r²SCAN": 0.05, "HISS": 0.03, "r²SCAN": 0.0}, "Marcus's_barrier_eV": {"HSE06": 0.0, "DD-r²SCAN": 0.02, "HISS": 0.01, "r²SCAN": 0.0}, "emitted_light_eV": {"HISS": 0.24}, "absorbed_light_that_frees_the_carrier_eV": {"HSE06": 1.27, "DD-r²SCAN": 1.64, "HISS": 1.88, "r²SCAN": 0.56}, "doubts_on_the_cross_section": "The coupling was taken at a minimum beyond the stretch over which the curves follow one orbital, so it may be another orbital's. A value over 3.2e-14 cm² passes what s-wave scattering allows at 300 K, so it only shows that the capture is very fast.", "direct_multiphonon_cross_section_at_300_K_cm²": {"HSE06": 3.4e-13, "DD-r²SCAN": 1.3e-13, "HISS": 2.3e-13, "r²SCAN": 1.8e-13}, "its_range_among_the_hybrids_in_decades": 0.4, "in_HSE06": {"coupling_eV_per_u½Å": 0.053, "coupling_taken_at": "Li_Ga–Sc_Ga(0)", "Sommerfeld_factor_at_300_K": 12.0, "coefficient_at_300_K_cm³_per_s": 3.4e-06, "cross_section_cm²": {"150 K": 6.7e-13, "450 K": 2.2e-13}, "its_activation_energy_near_300_K_eV": -0.03}}, "agreement_between_methods": {"the_level_lies": {"in the gap's lower half": "HSE06, DD-r²SCAN, HISS and r²SCAN"}, "the_lower_barrier_on_the_curves_is": {"the hole's": "DD-r²SCAN, HISS and r²SCAN"}, "the_electron's_capture_is": {"inverted": "HSE06, DD-r²SCAN, HISS and r²SCAN"}, "the_hole's_capture_is": {"inverted": "HSE06, DD-r²SCAN, HISS and r²SCAN"}, "range_of_λ_among_the_hybrids_as_percent_of_its_mean": 34}, "atoms_in_HSE06": {"orbital_that_takes_the_carrier": "By Löwdin's projections at x = 0.5 and one k-point, which can make like atoms differ, it has 55% on N6 (mostly p), 8% on N2 (mostly p) and 5% on N8 (mostly p), and 5% on the half of the atoms that is furthest from the defect.", "bonds_and_near_distances_that_change_most_Å_from_0_to_-1": ["N6–Li1 2.222 → 1.950", "N7–Li1 2.225 → 2.365", "Ga2–N6 1.958 → 1.886", "N6–Ga3 1.943 → 1.882", "Ga1–N6 1.946 → 1.890", "N1–Li1 1.929 → 1.983"], "columns": "atom | place at x = 0, in Å from the defect's middle | move to x = 1, in Å | moments at x = 0 and 1, in μB | Bader charges likewise", "nearest_atoms": ["N1 | 0.84 -0.48 -1.87 | 0.01 0.00 0.01 | 0.03 0.01 | -1.76 -1.75", "N2 | -0.95 0.55 0.68 | 0.03 0.00 0.06 | 0.09 0.03 | -1.76 -1.77", "N3 | 2.48 0.53 0.67 | 0.01 0.01 0.00 | 0.00 0.00 | -1.74 -1.75", "N4 | 0.78 -2.41 0.67 | 0.00 -0.01 0.00 | 0.00 0.00 | -1.74 -1.75", "N5 | 0.77 -0.45 3.34 | 0.00 0.00 0.01 | 0.00 0.00 | -1.74 -1.74", "N6 | -2.60 -0.55 -1.95 | 0.11 0.07 0.04 | 0.68 0.01 | -1.31 -1.74", "N7 | -0.82 2.53 -1.95 | 0.01 0.02 -0.01 | 0.69 0.71 | -1.30 -1.28", "Ga1 | -2.40 -2.34 -1.22 | -0.01 0.09 -0.04 | 0.02 0.00 | 1.69 1.68", "Ga2 | -2.40 -0.45 -3.90 | -0.01 0.00 0.10 | 0.02 0.00 | 1.69 1.68", "Ga3 | -4.05 0.51 -1.21 | 0.07 -0.06 -0.04 | 0.02 0.00 | 1.69 1.69", "N8 | -5.60 -0.45 -1.89 | -0.02 0.00 0.00 | 0.04 0.00 | -1.67 -1.69"]}, "curves_in_HSE06": {"columns": "x | Q in u½Å | the cell's energy in eV above its own minimum, of Li_Ga–Sc_Ga(0) | of Li_Ga–Sc_Ga(-1). Brackets mark a point that the curve leaves out, as one charge's electrons are changing their state there or before it, and a dash one that wasn't obtained.", "points": ["-2.47 | -4.26 | 2.586 | –", "-1.80 | -3.10 | 1.393 | –", "-1.18 | -2.03 | 0.600 | –", "-0.59 | -1.01 | 0.149 | (0.700)", "0.00 | 0.00 | 0.000 | (0.511)", "0.25 | 0.43 | 0.026 | 0.319", "0.50 | 0.86 | 0.099 | 0.148", "0.75 | 1.29 | 0.208 | 0.038", "1.00 | 1.72 | (0.333) | 0.000", "1.48 | 2.55 | (0.575) | 0.157", "1.93 | 3.33 | – | 0.625", "2.36 | 4.07 | – | 1.430", "2.78 | 4.80 | – | 2.638"]}, "host_crystal": {"primitive_cell_Å": ["3.1839 0.0000 0.0000", "-1.5920 2.7574 0.0000", "0.0000 0.0000 5.1846"], "supercell_matrix": [[3, -1, 1], [-2, -3, 2], [1, -2, -2]], "nearest_image_Å": 12.6, "means_over_directions_in_r²SCAN": {"optical_permittivity": 5.43, "static_permittivity": 9.95, "mean_longitudinal_optical_phonon_meV": 91}, "masses_of_one_band_and_valley_in_HSE06": {"electron": {"density_of_states": 0.2, "harmonic_mean": 0.2}, "hole": {"density_of_states": 1.4, "harmonic_mean": 0.51}}}, "notes_on_the_results": {"notes_with_values_in_HSE06_unless_they_name_another_method": ["In the search for starts Li_Ga–Sc_Ga(0) had another spin within 0.1 eV, so its spin is undecided.", "In HSE06 the range of the electron's barrier includes an extension from a point at which two orbitals seem to mix, which tends to be too high.", "In HSE06 the carrier changes its orbital on the defect between the minima. The curves keep to one orbital, so barriers beyond that change are less sure."]}, "run_times": ["HSE06 relaxation and search for lower electronic states in our DFT code, 3 runs (156 atoms): 27 to 32 s each on one H100.", "HSE06 in our DFT code: both charges' relaxations, the points of both curves, and the searches for lower electronic states (156 atoms): 237 s on one H100.", "HSE06 relaxation of the perfect supercell, and band edges in the primitive cell, in our DFT code (156 atoms): 19 s on one H200.", "HSE06 electron–phonon couplings with the band edges in our DFT code (156 atoms): 157 s on one H100.", "DD-r²SCAN in our DFT code: both charges' relaxations, the points of both curves, and the searches for lower electronic states (156 atoms): 249 s on one H100.", "DD-r²SCAN relaxation of the perfect supercell, and band edges in the primitive cell, in our DFT code (156 atoms): 17 s on one H200.", "HISS in our DFT code: both charges' relaxations, the points of both curves, and the searches for lower electronic states (156 atoms): 296 s on one H100.", "HISS relaxation of the perfect supercell, and band edges in the primitive cell, in our DFT code (156 atoms): 28 s on one H200.", "r²SCAN in our DFT code: both charges' relaxations, the points of both curves, and the searches for lower electronic states (156 atoms): 1,143 s on 32 vCPUs (AMD EPYC 9755).", "r²SCAN relaxation of the perfect supercell, and band edges in the primitive cell, in our DFT code (156 atoms): 12 s on one H200."]}